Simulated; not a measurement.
{"formula": "Rh2HfGe", "space_group": "Cmcm", "property": "Bader charges", "method": {"name": "r²SCAN, with Bader's analysis of the density", "program": "our DFT code", "known_error": "In our tests on over 100 crystals, our DFT code's and VASP's mean charges of an element differed by 0.01 e in the median, and by about 0.3 e at most, in perchlorates, where our DFT code's match a calculation with all the electrons."}, "notes": ["A Bader charge is not an oxidation state: in a salt it's usually smaller, and in an alloy it also counts how the atoms share the space.", "Our own script averages the atoms' charges, and gives any maximum of the density on a bond between two like atoms of a non-metal or metalloid to those atoms.", "Electrons between the atoms, as in an electride, count as an atom's unless the density has a maximum there.", "The values leave out spin–orbit coupling."], "structure": {"cell": {"a": 3.263, "b": 10.782, "c": 7.18}, "sites": [["Rh", "8f", 0, 0.1301, 0.047], ["Hf", "4c", 0, 0.4716, 0.25], ["Ge", "4c", 0, 0.746, 0.25]], "relaxed_in": "r²SCAN", "starting_structure": "a calculated one from the Open Quantum Materials Database"}, "values": {"mean_charges_e": {"Rh": -0.91, "Hf": 1.77, "Ge": 0.04}, "mean_basin_volumes_Å3": {"Rh": 18.1, "Hf": 12.8, "Ge": 14.2}}, "ground_state": {"method": "r²SCAN", "program": "our DFT code", "energy_above_hull_meV_per_atom": 48, "magnetic_order": "none"}, "run_times": {"this_property": ["Our DFT code, r²SCAN single point with Bader charges (8 atoms, 750 k-points): 44 s on 4 vCPUs (AMD EPYC)."]}}